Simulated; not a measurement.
{"formula": "BaNiF6", "space_group": "R-3m", "property": "surface energy and band edges", "of": {"face": "(1 0 -1 0)", "termination": "F (out of 3 F), with 2 F (out of 3 F) at 0.71 Å and BaNi at 1.43 Å beneath it as cut"}, "method": {"name": "r²SCAN+U (U = 2.4 eV on Ni) on a slab, with HSE06 for the band edges that are marked so", "program": "dft", "known_error": "In our tests on ten faces, ionisation energies were on average 0.4 eV off in HSE06 and 0.8 in r²SCAN, and up to 1.1 and 1.7 too low (MgO), and seven faces' affinities 0.3 and 0.4 eV off on average, and up to 0.9 and 1.2; the surface energy is untested. No slab in those tests had a U."}, "notes": ["The band edges are the crystal's own, and leave out the face's states in the gap.", "The cut isn't flat, but goes round some atoms.", "The cut breaks 15.7 Ba–F (2.80 Å) bonds per nm², for the two new faces together.", "With a U, the d or f electrons at a face may have several states, and no other was sought.", "The slab is bare and stoichiometric. A learned potential (PET-OMat) chose its cut and starting positions, from which r²SCAN+U relaxed it, with its middle held. A reconstruction may have been missed.", "The remaining notes are on the crystal's structure and ground state.", "In a compound of low-spin Fe, Co or Ni without moments, the gap in r²SCAN+U can be too wide as well as too narrow."], "caution": "Some of these results are doubtful; see the notes after them.", "structure": {"cell": {"a": 7.32, "c": 6.966}, "sites": [["Ba", "3a", 0, 0, 0], ["Ni", "3b", 0, 0, 0.5], ["F", "18h", 0.1126, 0.8874, 0.6518]], "relaxed_in": "r²SCAN+U (U = 2.4 eV on Ni)", "starting_structure": "a calculated one from the Materials Project", "slab": {"atoms": 64, "thickness_A": 16.9, "surface_cell": {"a": 6.97, "b": 7.32, "gamma": 90.0}}}, "values": {"surface_energy_J_per_m2": 0.34, "ionisation_energy_eV": 9.49, "electron_affinity_eV": 7.09, "ionisation_energy_hse06_eV": 10.71, "electron_affinity_hse06_eV": 6.64, "gap_at_face_eV": 2.03, "filled_surface_states_above_valence_top_eV": 0.37, "tensile_surface_stress_averaged_over_directions_N_per_m": 0.6, "outer_atoms_move_out_from_slab_middle_A": {"F": -0.04}}, "ground_state": {"method": "r²SCAN+U", "program": "dft", "energy_above_hull_meV_per_atom": 0, "magnetic_order": "none"}, "notes_on_the_results": {"notes": ["The band edges in HSE06 rest on its gap for the crystal, of 4.07 eV. If this gap lies between the filled and the empty d levels of Ni, HSE06 may overstate it, since in pyrite it sets such levels over 1 eV farther apart than GW does (Zhang and Jiang, 2021, Front. Chem. 9, 747972).", "The remaining notes are on the crystal's structure and ground state.", "Learned potentials relaxed some other structures of this formula and put them higher, and DFT didn't calculate them, so one may still be lower."]}, "run_times": {"this_property": ["The learned potential PET-OMat, first guess at the structure, which DFT may not use (8 atoms): 7 s on 4 vCPUs (Intel Xeon).", "The learned potential PET-OMat, screening and relaxations of candidate slabs, 3 runs (at most 128 atoms): from 43 s (1 face) to 5.7 min (12 faces) on 16 vCPUs, summing to 8.0 min.", "r²SCAN+U relaxation in a fixed cell, 6 runs (cell with vacuum): from 12 s (24 atoms, 12 k-points, 5 steps) to 29 s (64 atoms, 9 k-points, 5 steps) on 16 vCPUs (AMD EPYC), summing to 2.2 min.", "r²SCAN+U single point, 7 runs: from 9 s (8 atoms, 108 k-points) to 44 s (40 atoms, 4 k-points, cell with vacuum) on 4 vCPUs (AMD EPYC), summing to 2.6 min.", "r²SCAN+U single point, 5 runs (cell with vacuum): from 10 s (32 atoms, 15 k-points) to 18 s (64 atoms, 9 k-points) on 16 vCPUs (AMD EPYC), summing to 75 s.", "r²SCAN+U single point with band energies, 3 runs (cell with vacuum): from 31 s (40 atoms, 20 k-points, bands at 29 k-points) to 34 s (64 atoms, 9 k-points, bands at 16 k-points) on 16 vCPUs (AMD EPYC), summing to 98 s.", "r²SCAN+U single point with band energies, 2 runs (8 atoms, bands at 1 k-point): 6 s (5×5×5 k-mesh) and 6 s (80 k-points) on 4 vCPUs (AMD EPYC).", "HSE06 single point with band energies (8 atoms, 5×5×5 k-mesh, bands at 1 k-point): 20 s on 16 vCPUs (AMD EPYC).", "HSE06 single point, 3 runs (cell with vacuum): from 1.7 min (24 atoms, 6 k-points) to 12 min (40 atoms, 4 k-points) on 16 vCPUs (AMD EPYC), summing to 18 min.", "Together these used 8.5 vCPU-hours.", "These runs were for 3 cuts of its faces together."]}}